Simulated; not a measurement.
{"formula": "Ni3(O2)4", "space_group": "R-3", "property": "magnetic ground state among collinear orders", "method": {"name": "r²SCAN", "program": "dft", "known_error": "On oxides and halides that come out as metals without a U in our tests, it told rightly whether a magnet has a net moment or is an antiferromagnet in 25 of 44, and gave moments to 32 of 38 that have no magnetic order. Its competing phases and elements may have used one too. Put on one zero, their energies agreed within 0.13 meV per atom in nine of ten, but about one magnetic run in fifty ended in another state."}, "notes": ["The moments are spins alone, and a site's is that within a sphere whose radius is about 0.4 of its atom's shortest bond.", "The polarisation is averaged over about 0.1 eV.", "Moments that are too large can reverse the polarisation's sign, as they do in iron.", "In our tests r²SCAN made most magnetic metals' net moments too large, a few by over half. A weak moment can be several times too large, and even a large one may not be real.", "Without a U, r²SCAN can turn an insulating oxide or halide with moments into a metal."], "caution": "Some of these results are doubtful; see the notes after them.", "structure": {"cell": {"a": 6.619, "c": 7.949}, "sites": [["Ni", "9d", 0.5, 0, 0.5], ["O", "6c", 0, 0, 0.0917], ["O", "18f", 0.0493, 0.4332, 0.026]], "relaxed_in": "r²SCAN", "starting_structure": "a calculated one from the Open Quantum Materials Database"}, "values": {"magnetic_order": "ferrimagnetic", "kind_of_order_is_decided_in_this_method": true, "net_moment_μB_per_formula_unit": 1.16, "magnetisation_T": 0.13, "site_moments_μB": {"Ni": [1.29, -1.39]}, "spin_polarisation_at_fermi_level_percent": 38, "list_of_orders": [{"order": "the ground state's order (spins opposed in 2/3 of the Ni–Ni pairs at 3.27 Å and none at 4.65 Å)", "energy_meV_per_magnetic_atom": -18.3}, {"order": "parallel spins", "energy_meV_per_magnetic_atom": 0}, {"order": "spins opposed in 2/3 of the Ni–Ni pairs at 3.27 Å and 1/3 at 4.65 Å", "energy_meV_per_magnetic_atom": 15.8}, {"order": "spins opposed in 1/3 of the Ni–Ni pairs at 3.27 Å and 2/3 at 4.65 Å", "energy_meV_per_magnetic_atom": 73}, {"order": "spins opposed in all of the Ni–Ni pairs at 3.27 Å and all at 4.65 Å", "energy_meV_per_magnetic_atom": 117}]}, "ground_state": {"method": "r²SCAN", "program": "dft", "energy_above_hull_meV_per_atom": 182}, "notes_on_the_results": {"notes": ["By their coarse meshes of k-points, the list's energies can be several meV off.", "Spins are opposed in 2/3 of the Ni–Ni pairs at 3.27 Å and in 2/3 at 3.31 Å.", "This is the lowest state found from seven collinear starts. The list's distances and energies, per Ni, are from rougher runs with fewer k-points, on the structure relaxed from parallel spins. With the two compared states relaxed and with the full k-points, this state lies 20 meV per Ni below parallel spins. The list leaves out further states, from +125 up.", "In its magnetic order, a distortion strains the crystal by up to 0.2%, which is averaged out in the structure that is given."]}}